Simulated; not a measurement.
{"formula": "CaZn3Ga", "space_group": "I4mm", "property": "relaxed structure and formation energy", "method": {"name": "r²SCAN", "program": "dft", "known_error": "On alloys and other crystals with few anions or none in our tests, it missed measured formation enthalpies by 0.05 eV per atom and volumes by 1.5% on average. Its competing phases and elements may have used any of our builds. Put on one zero, their energies agreed within 0.13 meV per atom in nine of ten, but about one magnetic run in fifty ended in another state."}, "notes": ["A learned potential took the relaxation's first steps, and DFT finished it. No distortion of lower symmetry was looked for, except any that an order of spins or orbitals brings, so the crystal may be unstable against one.", "The hull is built from a list of measured and predicted phases of these elements, in the same method. Most of those were relaxed by a learned potential and then loosely by DFT, which in a few left the potential's cell as it was.", "The states at the Fermi level are averaged over about 0.1 eV.", "A label such as Zn1 counts that element's sites, in the structure's order.", "The formation energy is relative to fcc Ca, hcp Zn and α-Ga.", "Our list of phases has no other structure of this formula, so none was compared."], "values": {"formation_energy_eV_per_atom": -0.331, "energy_above_hull_meV_per_atom": 21, "cohesive_energy_eV_per_atom": 2.2, "band_gap_eV": 0.0, "states_at_fermi_level_per_eV_per_atom": 0.39, "unenhanced_sommerfeld_coefficient_mJ_per_K2_per_mol_of_atoms": 0.91, "density_g_per_cm3": 5.45, "volume_Å3_per_atom": 18.66, "magnetic_order": "none", "dimensions_of_bonding": 3, "is_polar": true, "nearest_neighbours_Å": {"Zn–Ga": 2.47, "Zn–Zn": 2.53, "Ca–Ga": 3.22}, "neighbours": {"Ca": "4 Ga at 3.22 Å and 12 Zn (4 at 3.22, 4 at 3.37 and 4 at 3.38 Å)", "Zn1": "1 Ga at 2.47 Å, 4 Zn at 2.53 Å and 4 Ca at 3.22 Å", "Zn2": "6 Zn (2 at 2.53 and 4 at 2.97 Å), 2 Ga at 2.53 Å and 4 Ca (2 at 3.37 and 2 at 3.38 Å) [distorted cuboctahedron]", "Ga": "5 Zn (1 at 2.47 and 4 at 2.53 Å) and 4 Ca at 3.22 Å"}, "lowest_mixture_of_other_formulas": [{"formula": "CaZn5", "space_group": "P6/mmm", "share_of_atoms": 0.523, "formation_energy_eV_per_atom": -0.263, "structure_is_from": "the Materials Project"}, {"formula": "CaGa2", "space_group": "P6_3/mmc", "share_of_atoms": 0.3, "formation_energy_eV_per_atom": -0.601, "structure_is_from": "the Materials Project"}, {"formula": "Ca4Zn51", "space_group": "R-3", "share_of_atoms": 0.177, "formation_energy_eV_per_atom": -0.196, "structure_is_from": "the Materials Project"}], "energy_above_that_mixture_meV_per_atom": 21}, "structure": {"cell": {"a": 4.2, "c": 10.576}, "sites": [["Ca", "2a", 0, 0, 0], ["Zn", "2a", 0, 0, 0.3833], ["Zn", "4b", 0, 0.5, 0.2503], ["Ga", "2a", 0, 0, 0.6165]], "relaxed_in": "r²SCAN", "before_relaxation": {"source": "a calculated one from the Alexandria database", "space_group": "I4mm", "cell": {"a": 4.204, "c": 10.92}, "sites": [["Ca", "2a", 0, 0, 0], ["Zn", "2a", 0, 0, 0.3858], ["Zn", "4b", 0, 0.5, 0.2505], ["Ga", "2a", 0, 0, 0.6147]]}}, "notes_on_the_results": {"notes": ["The relaxed crystal is itself among the listed phases, one from Alexandria.", "No lower state came from starting with parallel spins."]}, "run_times": {"relaxation_and_ground_state": ["The learned potential PET-MAD, first guess at the structure, which DFT may not use (5 atoms): 15 s on 4 vCPUs (AMD EPYC).", "r²SCAN single point, 5 runs (5 atoms): from 7 s (400 k-points, light settings) to 13 s (400 k-points, spin-polarised, light settings) on 4 vCPUs (AMD EPYC), summing to 51 s.", "r²SCAN relaxation, 2 runs (5 atoms): 14 s (400 k-points, 4 steps) and 18 s (972 k-points, 5 steps) on 4 vCPUs (AMD EPYC).", "r²SCAN single point with band energies (5 atoms, 512 k-points, bands at 210 k-points): 18 s on 4 vCPUs (AMD EPYC).", "Together these used 7.7 vCPU-minutes."]}}